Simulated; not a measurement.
{"formula": "BaFeRuP2", "space_group": "I-4m2", "property": "plasma frequency and Fermi velocity", "method": {"name": "r²SCAN", "program": "The DFT code and BoltzTraP2 26.3.1", "known_error": "In our tests on 28 metals, its plasma frequencies missed the measured ones by 13% in the median and were mostly too high, most of all in the magnets Fe and FeSn, at 1.7 and 2.6 times the measured."}, "notes": ["BoltzTraP2 interpolated the bands from 3564 irreducible k-points. The sums over the Fermi surface are at 300 K, without spin–orbit coupling, averaged over magnetic domains. The plasma frequency is Drude's, unscreened. All electrons are taken to have one mean free path λ, which isn't calculated. Correlations that make electrons heavier are left out.", "These are the figures of the magnetic order that is given, and can change much with that order.", "The remaining notes are on the crystal's structure and ground state.", "r²SCAN puts the magnetic metals Cr, Fe and Co too low in energy beside many of their compounds, so one that has been made can seem unstable, most of all where that element is among its competing phases.", "r²SCAN can give a metal moments that are too large, or that the real one lacks, and can choose the wrong order."], "caution": "Some of these results are doubtful; see the notes after them.", "values": {"plasma_frequency_eV": 1.25, "rms_fermi_velocity_1e5_m_per_s": 2.51, "resistivity_times_mean_free_path_1e-16_ohm_m2": 85.6, "lowest_plasma_frequency_eV": 1.19, "highest_plasma_frequency_eV": 1.28, "resistivity_times_mean_free_path_along_best_axis_1e-16_ohm_m2": 75.3, "resistivity_times_mean_free_path_along_worst_axis_1e-16_ohm_m2": 118}, "structure": {"cell": {"a": 3.921, "c": 12.603}, "sites": [["Ba", "2a", 0, 0, 0], ["Fe", "2c", 0, 0.5, 0.25], ["Ru", "2d", 0, 0.5, 0.75], ["P", "4e", 0, 0, 0.3453]], "relaxed_in": "r²SCAN", "starting_structure": "a calculated one from the Alexandria database"}, "ground_state": {"method": "r²SCAN", "program": "dft", "energy_above_hull_meV_per_atom": 48, "magnetic_order": "antiferromagnetic"}, "notes_on_the_results": {"notes": ["The plasma frequency is 1.28 eV in the ab plane and 1.19 along c, with a root mean square of 1.25. On their own k-mesh, these sums have 0.19 states per eV and atom at the Fermi level.", "The resistivity times λ is 75.3 × 10⁻¹⁶ Ω m² in the ab plane and 118 along c, with a harmonic mean of 85.6.", "In this method it has few carriers, whose number rests on a slight overlap of the bands, so these figures are only rough."]}, "run_times": {"this_property": ["r²SCAN single point with band energies, 14 runs (10 atoms, 480 k-points, spin-polarised): from 22 s (bands at 207 k-points) to 69 s (bands at 713 k-points) on 16 vCPUs (AMD EPYC), summing to 9.9 min.", "BoltzTraP2, band interpolation and Boltzmann transport, 4 runs (10 atoms, 10 bands): from 4 s (80 irreducible k-points) to 13 s (1,326 irreducible k-points) on 4 vCPUs (AMD EPYC), summing to 25 s.", "BoltzTraP2, band interpolation and Boltzmann transport (10 atoms, 10 bands, 3,564 irreducible k-points): 78 s on 32 vCPUs (AMD EPYC).", "Together these used 3.4 vCPU-hours."]}}